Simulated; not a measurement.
{"material": "amorphous Ga₉₄Hf₆ oxide", "nominal_atomic_percent": {"Ga": 37.15, "Hf": 2.37, "O": 60.47}, "how_its_cells_were_made": "The learned potential PET-MAD-S 1.6 cooled 6 melts of about 100 atoms (starting temperature 2900 to 3100 K) at 64 to 68 K/ps, with its pressure corrected to DFT's, to 45% of their starting temperature, and then to 300 K in a few ps. VASP, in r²SCAN+rVV10 without spin, then relaxed each glass's atoms and volume at 0 K. Springs kept the hot anions from pairing. So fast a quench leaves more disorder than a real glass has, and the composition may really crystallise or unmix.", "cell": "Number 4 of 6. One cell's values scatter about the glass's.", "atoms_in_the_cell": {"Ga": 38, "Hf": 2, "O": 61}, "structure": {"method": "A learned potential's quench, last relaxed in r²SCAN+rVV10 by our DFT code.", "cubic_cell_side_angstrom": 10.597, "positions_angstrom": {"Ga": [[7.56, 8.03, 2.2], [6.97, 10.52, 3.3], [5.86, 1.83, 0.51], [8.64, 2.99, 10.18], [7.07, 4.88, 1.33], [7.32, 4.04, 6.03], [5.81, 6.91, 7.82], [2.7, 1.35, 8.8], [9.83, 9.7, 4.82], [0.82, 4.83, 5.72], [2.12, 7.22, 10.27], [3.03, 7.13, 4.97], [10.46, 2.02, 7.68], [10.45, 5.14, 8.7], [0.4, 2.2, 4.49], [1.9, 10.4, 4.11], [4.5, 0.92, 6.02], [9.28, 5.67, 3.85], [6.43, 6.65, 4.74], [2.21, 4.75, 3.08], [4.58, 9.24, 3.81], [5.2, 6.71, 0.36], [5.39, 3.47, 8.02], [3.26, 8.97, 7.72], [1.12, 9.92, 10.05], [6.06, 10.12, 8.69], [2.96, 5.72, 7.71], [9.05, 6.84, 6.4], [10.54, 4.96, 0.98], [7.57, 0.91, 6.16], [4.03, 9.86, 0.73], [7.89, 2.64, 3.28], [0.87, 7.64, 2.54], [0.06, 1.67, 1.76], [8.28, 6.76, 9.82], [4.28, 4.09, 5.17], [3.45, 1.77, 2.91], [9.25, 9.67, 7.88]], "Hf": [[3.44, 3.85, 0.04], [8.75, 10.03, 0.18]], "O": [[6.44, 6.67, 9.52], [5.52, 10.56, 4.75], [8.07, 4.43, 2.91], [4.59, 2.79, 6.43], [10.57, 0.21, 0.73], [5.96, 4.86, 4.98], [5.05, 8.63, 8.11], [9.17, 6.42, 8.22], [8.46, 7.97, 0.54], [3.05, 7.38, 6.82], [6.48, 6.58, 1.74], [1.9, 4.41, 1.31], [9.78, 3.42, 8.74], [5.6, 0.01, 10.49], [7.48, 2.44, 5.12], [7.06, 3.23, 0.55], [2.49, 3.15, 9.01], [3.16, 1.2, 4.7], [8.01, 7.16, 3.86], [7.06, 7.07, 6.47], [6.0, 9.08, 2.6], [8.12, 10.36, 4.79], [3.6, 10.34, 2.49], [0.93, 0.83, 8.55], [7.7, 9.36, 8.88], [9.56, 1.87, 3.28], [0.49, 0.44, 5.2], [4.83, 7.41, 4.43], [9.08, 0.82, 7.24], [3.64, 3.64, 3.51], [10.58, 6.46, 5.18], [10.1, 3.15, 0.84], [4.79, 5.3, 7.58], [2.94, 9.03, 4.77], [0.44, 9.11, 3.54], [6.12, 0.71, 7.26], [5.01, 4.92, 0.69], [8.36, 9.81, 2.19], [10.28, 6.19, 2.35], [8.73, 5.07, 5.6], [8.14, 1.21, 10.15], [1.35, 8.33, 0.92], [0.35, 2.99, 6.18], [0.7, 4.08, 3.96], [4.91, 2.6, 9.52], [4.12, 2.26, 1.26], [1.17, 5.28, 7.48], [2.02, 8.57, 8.98], [3.16, 5.83, 9.6], [1.51, 1.55, 2.9], [0.53, 6.0, 10.17], [3.98, 8.03, 0.42], [2.77, 0.21, 10.32], [8.64, 5.16, 0.14], [2.28, 6.61, 3.3], [6.62, 1.55, 2.48], [9.56, 8.67, 6.38], [2.82, 5.2, 5.56], [3.46, 0.22, 7.46], [7.15, 3.69, 7.77], [10.1, 9.26, 9.41]]}}, "density": {"method": "The volume that VASP's r²SCAN+rVV10 gave after the learned potential's quench.", "known_error": "It was 4% from the measured density (root mean square) in 45 oxide glasses and dense films.", "g_per_cm3": 5.56}, "thermal_conductivity": {"method": "Calculated by the harmonic theory of Allen and Feldman, in r²SCAN+rVV10 without spin, by our plane-wave PAW DFT code. That relaxed the cell's atoms again at its volume, to 0.003 eV/Å, and found its force constants by perturbation theory, at 500 eV and Γ. They were interpolated to 4×4×4 wavevectors, with the long-ranged forces of the Born charges. A mode's diffusivity sums its couplings to the others by the heat flux, and we gave that sum's delta function a Gaussian's standard deviation of 1.1 meV, which is four spacings of the lower half of the modes. The modes have Bose–Einstein statistics, and the structure is frozen at every temperature. Anharmonicity, the long free paths of sound waves, any electrons' heat and a film's interfaces are left out.", "known_error": "It usually reads low, and it failed its check on films. For about 55 bulk oxide glasses at room temperature, it gave a median 0.8 of the measured value, and 0.65 to 1.1 for eight in ten. About a quarter of those were measured as diffusivities, which we multiplied by our own heat capacities. For 19 oxide and nitride films the median was 0.8 too, but that range was 0.5 to 1.6, and it predicted the changes between one laboratory's films no better than assuming none. In–Zn and In–Ga–Zn oxides read 0.45 to 0.75, and no oxide of Hf or Zr could be checked. Other temperatures are nearly unchecked, and the cold values can be much lower still, as Si₃N₄'s was at 100 K.", "at_300_k_w_per_m_k": 0.917, "along_x_y_and_z_at_300_k_w_per_m_k": [0.845, 0.981, 0.925], "by_temperature_w_per_m_k": {"100 K": 0.503, "150 K": 0.673, "200 K": 0.785, "250 K": 0.863, "300 K": 0.917, "400 K": 0.985, "500 K": 1.02, "600 K": 1.04}}, "dielectric_response": {"method": "Perturbation theory in r²SCAN+rVV10 by our DFT code, on a shifted 2×2×2 mesh, with the ions' part from the harmonic modes at Γ. One soft mode can dominate that part in a cell.", "known_error": "These weren't themselves checked against measurements. In 356 oxide cells both constants were a median 2% above those of a method in VASP, whose static constant erred by about 25% against measured oxides. That one was 1.6 to 1.8 times too high for five of nine films with much La or Zr, and only 0.4 to 0.6 of the four highest measured constants, those of Nb₂O₅, SrTa₂O₆, LaLuO₃ and a bismuth borate.", "electronic_dielectric_constant": 3.63, "static_dielectric_constant": 12.7, "mean_born_charges_e": {"Ga": 2.99, "Hf": 4.56, "O": -2.01}}, "run_times": ["r²SCAN+rVV10 relaxation, perturbation theory with a field and Allen–Feldman sums in our DFT code (101 atoms): 594 s on 16 vCPUs (AMD EPYC)."]}